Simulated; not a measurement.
{"film": "Rh", "face": "Rh(111)", "precursor": "Rh(CH2CHCH2)3", "co_reactants": ["H2"], "about": "A calculated cycle of thermal atomic layer deposition (ALD), in growth on one face of the film itself, so it says nothing of nucleation on another material. Its values are calculated, and use a measurement only where they say so. The precursor and the process may never have been tried, and volatility wasn't calculated. * marks an adsorbed species, (g) a gas and (s) a solid. Formulas show which atoms are joined, and no multiple bonds.", "caveat": "In rev-vdW-DF2's tests of this slab with Cl, CO and an adatom, a finer k-mesh than the energies' moved an energy of adsorption by up to 0.01 eV (0.6%), a wider cell (where the site was the same) by 0.04 eV (2.1%), and more held layers by 0.06 eV (3.0%), where the percentages are of those energies' mean size. The clean slab has no moment in rev-vdW-DF2, but r²SCAN+rVV10 has a magnetic state that is 3 meV an atom lower, which isn't used.", "series": ["Thermal ALD on Rh(111) with H2, in which the metal's precursor changes", "Thermal ALD on Rh(111) from Rh(CH2CHCH2)3, in which the co-reactant changes", "Thermal ALD from Rh(CH2CHCH2)3 and H2, in which the film or its face changes"], "conditions": "Rh(CH2CHCH2)3 at 10 Pa for 2 s, then H2 at 100 Pa for 10 s, each followed by 5 s in vacuum.", "method": {"slab": "The slab was cut from the crystal at rev-vdW-DF2's lattice (a = 3.811 Å), and is 6.6 Å thick, with its lowest 50% of atoms held.", "dft": "Plane-wave PAW DFT in our DFT code. Each adsorbed fragment and each step was calculated alone on a slab about 11 to 14 Å wide. Learned potentials proposed poses and paths, and rev-vdW-DF2 gave the structures and the adsorbates' harmonic vibrations. r²SCAN+rVV10, optB88-vdW and RPBE are single points on those. optB88-vdW is close kin to rev-vdW-DF2, so their agreement shows little. RPBE has no dispersion, and can leave a molecule unbound on those structures, which acts as a false barrier to its landing, so its kinetics means little for bulky precursors.", "network": "The steps were listed by rule: the loss of each ligand, the scissions of small fragments, chosen transfers of H and of ligands, and the ways to volatile products. A step outside that list may be faster. A metal complex or silane that any of our cycles doses is taken only in the pose in which it lands, even where a step makes it on the face. Some have a form that is lower by 0.2 to about 2 eV, so such a step can be far too slow. A larger ligand breaks down only by the one or two routes that a rough search with the learned potential PET-MAD found easiest, and takes H in one order. That choice matters: for one Ru precursor, adding other cycles' carbon fragments cut the growth 7 to 600 times, and the precursor's own deposition thousands of times.", "rates": "Harmonic transition-state theory, on the adsorbates' own modes less a saddle's lowest, with those under 50 cm⁻¹ raised to that, and ideal gases with their full entropy. There's no tunnelling, and equivalent paths count once. Diffusion and a molecule's landing in its adsorbed state are assumed to have no barrier. An atom joins or leaves a solid, with no barrier, as a bare adatom. On a flat face a lone one usually lies well above the solid, so the last ligand may leave more easily at a real step or island. A metal atom can also do so with one of the face's O, as at a kink, and in a further run with one halogen. Either can give etching, which may or may not be real. Where DFT's layers of a compound film's own elements, or of Al or Zn, gather into islands, atoms also pass straight between those and the solids, which can speed etching as well as growth, though a step's values are a lone adatom's. Other atoms first have to leave theirs.", "simulation": "Our own mean-field rate equations, with 15 sites a nm² and nothing fitted to measurements, ran from the clean face for up to 100 cycles. Residues can go on building up for thousands, so even a growth that isn't marked as still changing may later fall, or stop. By-products never return, one with a metal, Si or B but no C or H leaves no faster than its vapour pressure in that functional allows (where it isn't also a reactant, and the calculated solids and 100 Pa of O2 can make it up; RPBE's is often many powers of ten above the others', and can give false etching), and the face keeps its structure. In a cycle, residues stay on top and block the face, and a solid that their chemical potentials favour is only noted. The precursor was also run by itself, on the steps that all its cycles on this face share, and once more with its metal's carbides, nitrides, oxides and phosphides free to grow and one atomic layer of the film within reach. Any carbon of its own can also become graphite, with no barrier, in a third such run, and in no other. In those three its own O, and its N except on a nitride, are crowded as its other fragments are. No other solid has a surface of its own, so the model can miss the growth of an oxide that ends a real window. The cycles ended sooner only where they repeated exactly, or were very slow to integrate. Any others are marked as still changing if their deposit varied by over 5% plus 0.005 atoms a nm² in the last 30, unless they swing. A swing's mean can depend on the time steps. Bare foreign adatoms that are under 1e-20 a site name no solid, unless the face also holds islands of them, or bare carbon chains.", "crowding": "A fragment's binding weakens as in DFT's layers of it, or of one with the same two or more atoms other than H, and steeply beyond the densest, which a small cell can make too sharp for a large ligand. Any other, and NH3, is raised by the layer's spreading pressure times its van der Waals footprint, and if it's volatile by at most its binding. Any attraction in DFT's layers is left out, unless single atoms gather into islands. A gas with a calculated vapour pressure counts as volatile above 1e-4 Pa, a sharp switch that can itself start or stop the growth. Only this cycle's own layers lend their curves, so another cycle on this face may crowd the same fragment differently. A molecule that may lie on top of the layer takes almost no room, so one that evaporates slowly can pile up past a layer. A metal complex's saddle is raised as its reactants are, and any other by the mean of its two sides. There are no hydrogen bonds between unlike species, so NH3 and H2O are hindered too much. In 5678 of our rev-vdW-DF2 calculations of a fragment or a saddle in a layer of another, made after this rule was chosen, the mean rise was 0.52 eV, and 0.80 eV by this rule, whose mean error was 0.50 eV (77% of the rises' mean size). 40% of those layers were of O, CO, Cl or F, and 75% on pure metals. A full layer can jam, since a step's products need their whole size in it, which can give a false lack of growth. Growth can be very sensitive to those sizes: making one residue 7% smaller cut one cycle's a hundredfold, and giving fragments that differ only in H their own sizes, in place of one, moved some onsets by over 200 K, in several functionals alike. The model also assumes that H crowds only H, that bare metal atoms crowd only each other, that a co-reactant's own O, N, halogen, Si, B, Al or Zn species crowd only each other (but for O beside a halide or oxide precursor), and that all the rest crowd each other. In DFT's layers those groups do crowd each other. The assumption stands in for a real layer's defects and for reactions on top of it, so the groups' amounts can add up to more than a real face holds. One further run has a single group. Where a layer was calculated in two cells, and its lone fragment binds more strongly in the wider one than in the narrower, that gain is left out, as is any smaller repulsion."}, "checks_against_measurements": ["This model missed our pass mark against published processes (70% of each outcome right, and temperatures within 50 K, better than guessing their median and 75% in order). So did an earlier version, whose cases guided its changes. It ran at its own doses, on flat faces, and is fitted to no case, but wasn't built blind to any. Growth counted, self-limited or not, at any temperature that the paper tried, unless one foreign solid stayed favoured. The figures are rev-vdW-DF2's. Its new cases are too few for a pass. Of 6 processes that grew the metal, it grew it in 3, but all of those are just old cases with one more dose. In 6 that grew an oxide or a nitride, it grew no metal, but nothing else either. For 7 precursors, its temperatures of decomposition were a mean 219 K from the published ones (42% of the absolute temperature; +162 K with its sign), or 120 K (23%; +40 K) if their carbon can become graphite, against 85 K for guessing their median. Many of the published ones are only upper bounds, and one is disputed. On the old cases, which are no test of the changes, it grew the metal in 19 of the 24 that did (RPBE in 4, and rev-vdW-DF2 in 2 if every adsorbate crowds every other), and wrongly in 3 of the 11 that didn't. It was off by 78 K (16%; +58 K) in 18 lowest reported temperatures of growth, against 47 K for guessing, and by 267 K (50%; +255 K) in 8 of decomposition, or 126 K (24%; +37 K) with graphite, against 86 K. Temperatures outside 50 to 650 °C count as those ends, and without graphite 9 of the 15 precursors didn't decompose below 650 °C. Most of the processes that grew the metal burn the ligands of Ru, Rh or Ir, and none confirms the model's growth from a chloride, or of a silicide or an aluminide.", "Against the tabulated enthalpies of 26 whole reactions of 12 precursors (halides, carbonyls and RuO₄), for each molecule of precursor, the mean absolute error was 1.57 eV (47% of the mean size) in rev-vdW-DF2, 1.59 (47%) in r²SCAN+rVV10, 1.94 (57%) in optB88-vdW and 1.76 (52%) in RPBE. Every one was too far uphill in every method, so the methods' spread doesn't show this error. VASP repeated three of them in all but RPBE, and was a further 0.05 to 0.36 eV uphill (2% to 13% of the error). In rev-vdW-DF2, 93 differences between them of over 0.3 eV (5.1 on average) were 15% off, and 95% had the right sign. So rev-vdW-DF2 missed our pass mark (0.5 eV and 15%). For 3 that burn two precursors' ligands, the mean absolute error was 5.53 eV (8.9% of the mean size) in rev-vdW-DF2, 4.46 (7.1%) in r²SCAN+rVV10, 5.67 (9.1%) in optB88-vdW and 4.88 (7.8%) in RPBE. So rev-vdW-DF2 missed our pass mark (the same).", "Against 15 barriers of small molecules on Ru, Rh, Ir and NiAl, derived from measurements (three are those of functionals that match molecular beams, one of them RPBE), the mean absolute error was 0.41 eV (46% of the mean size) in rev-vdW-DF2, 0.50 (55%) in r²SCAN+rVV10, 0.35 (39%) in optB88-vdW and 0.16 (18%) in RPBE. On average rev-vdW-DF2 put the 7 from the gas 0.56 eV (77%) too low, the 5 splittings on the surface 0.29 eV (31%) too low and the 3 recombinations 0.28 eV (22%) too high. In rev-vdW-DF2, 29 differences between them of over 0.2 eV (0.87 on average) were 58% off, and 86% had the right sign. So rev-vdW-DF2 missed our pass mark (0.2 eV and 25%, with differences under 50% off and 85% right in sign). RPBE met it. Trends between faces are barely tested. No measured case had a halogen, a precursor or a large ligand, or was on Mo or a silicide.", "Against 9 binding energies of H, O and small molecules on Ru, Rh and Ir, derived from measurements, the mean absolute error was 0.33 eV (29% of the mean size) in rev-vdW-DF2, 0.49 (43%) in r²SCAN+rVV10, 0.33 (29%) in optB88-vdW and 0.29 (25%) in RPBE. In rev-vdW-DF2, all of them were too strong. RPBE's error is mostly that of NH₃ and two alkanes, which it binds too weakly or not at all. In rev-vdW-DF2, 7 differences between them of over 0.2 eV (0.61 on average) were 25% off, and 100% had the right sign. So rev-vdW-DF2 missed our pass mark (0.2 eV and 25%, with differences under 50% off and 85% right in sign). Trends between faces are barely tested. No measured case had a halogen, a precursor or a large ligand, or was on Mo or a compound."], "this_network": {"fragments": 32, "steps": {"with a saddle": 47, "with an estimated top": 1}, "layers": 7}, "how_steps_are_given": "Each functional's list is the reaction energy and the barrier (electronic, in eV), and log10 of the rate constant per second at 200, 300 and 400 °C. All are for the bare face, and count from reactants that lie apart, so crowding changes them. A rate is the constant times each reactant's coverage, and a landing's is for one site at its dose's pressure. The bonds and the prefactor are rev-vdW-DF2's, and the prefactor goes with the electronic barrier at 300 °C. The lists of fastest steps rank only scissions, chosen transfers and desorption, and not additions or most other reverse steps, which may be faster.", "cycle": {"simulation": "rev-vdW-DF2's at 250 °C", "outcome": "self-limited growth", "its last cycle's balance for each Rh atom, to two figures, without traces but with side reactions, which an endless supply of gas can make huge": "Rh(CH2CHCH2)3(g) + 7.1 H2(g) → Rh(s) + 1.1 CH3CHCH2(g) + 5.7 CH4(g)", "route": "One closed route along that cycle's net flows, for one unit of Rh. Others run beside it, so its net reaction needn't be the balance.", "net": {"reaction": "Rh(CH2CHCH2)3(g) + 21/2 H2(g) → Rh(s) + 9 CH4(g)", "electronic energy, and free energy at 200, 300 and 400 °C with each gas at 1 bar, in eV": {"rev-vdW-DF2": [-10.44, -7.94, -7.73, -7.49], "r²SCAN+rVV10": [-11.49, -8.99, -8.79, -8.54], "optB88-vdW": [-10.36, -7.87, -7.66, -7.41], "RPBE": [-11.5, -9.0, -8.79, -8.55]}, "agreement": "The functionals agree on the sign at 300 °C, where they differ by up to 1.13 eV, or 14% of its mean size.", "by_other_methods": {"about": "Enthalpy at 298 K, partly from measurement. The gases and the solid's free atoms are in each method, in Gaussians, with rev-vdW-DF2's vibrations. The atoms condense by their elements' measured enthalpies of sublimation (CRC Handbook, 2000), and a compound forms from its elements in rev-vdW-DF2. It has no spin–orbit coupling, whose lowering of a heavy atom would put deposition further downhill. No rate or simulation uses it. Against the tabulated enthalpies of 12 reductions of gaseous halides and oxides by H₂, the mean absolute error was 0.46 eV (20% of the mean size) in ωB97M-V, 0.55 (23%) in ωB97M(2) and 0.35 (15%) in CCSD(T). So ωB97M-V missed our pass mark (0.5 eV and 15%). On the 26 reactions by which the slabs' methods were checked, the mean absolute error was 0.72 eV (21% of the mean size) in ωB97M-V, 0.85 (25%) in ωB97M(2) and 0.32 (9.4%) in CCSD(T). On the 3 that burn ligands, the mean absolute error was 1.68 eV (2.7% of the mean size) in ωB97M-V, 1.68 (2.7%) in ωB97M(2) and 0.32 (2.1%) in CCSD(T) (on the 1 that gave a value). No scored case had Rh or Ir.", "enthalpy_at_25_°C_eV": {"CCSD(T)": -9.6, "ωB97M-V": -10.42, "ωB97M(2)": -9.68}}}, "doses": [{"dose": "Rh(CH2CHCH2)3", "sum": "Rh(CH2CHCH2)3(g) → Rh(s) + 3 CCHC* + 6 H2(g)", "steps": [{"step": "Rh(CH2CHCH2)3(g) → Rh(CH2CHCH2)3*", "rev-vdW-DF2": [-2.86, 0.0, 3.7, 3.7, 3.7], "r²SCAN+rVV10": [-3.39, 0.0, 3.7, 3.7, 3.7], "optB88-vdW": [-2.84, 0.0, 3.7, 3.7, 3.7], "RPBE": [-0.22, 0.0, 0.7, 0.2, -0.1]}, {"step": "Rh(CH2CHCH2)3* → Rh(CH2CHCH2)2* + CH2CHCH2*", "rev-vdW-DF2": [-0.93, 0.0, 13.0, 13.1, 13.1], "r²SCAN+rVV10": [-1.04, 0.0, 13.0, 13.1, 13.1], "optB88-vdW": [-0.96, 0.02, 13.0, 13.1, 13.1], "RPBE": [-1.23, 0.0, 13.0, 13.1, 13.1], "bonds_at_the_saddle": "Rh–C 2.63 Å", "log10_prefactor": 13.1}, {"step": "Rh(CH2CHCH2)2* → Rh(CH2CHCH2)(CH2CHCH)* + H*", "rev-vdW-DF2": [-0.5, 0.34, 9.9, 10.4, 10.7], "r²SCAN+rVV10": [-0.62, 0.27, 10.7, 11.0, 11.3], "optB88-vdW": [-0.41, 0.45, 8.8, 9.4, 9.9], "RPBE": [-0.34, 0.49, 8.4, 9.1, 9.6], "bonds_at_the_saddle": "C–H 1.39 Å", "log10_prefactor": 13.4}, {"step": "Rh(CH2CHCH2)(CH2CHCH)* → Rh(CH2CHCH2)* + CH2CHCH*", "rev-vdW-DF2": [0.38, 0.4, 9.1, 9.8, 10.4], "r²SCAN+rVV10": [0.45, 0.46, 8.5, 9.4, 10.0], "optB88-vdW": [0.4, 0.43, 8.8, 9.6, 10.2], "RPBE": [0.1, 0.2, 11.3, 11.6, 11.9], "bonds_at_the_saddle": "Rh–C 3.12 Å", "log10_prefactor": 13.4}, {"step": "Rh(CH2CHCH2)* → Rh* + CH2CHCH2*", "rev-vdW-DF2": [0.16, 0.38, 8.5, 9.1, 9.5], "r²SCAN+rVV10": [0.1, 0.34, 9.0, 9.5, 9.8], "optB88-vdW": [0.17, 0.41, 8.1, 8.8, 9.2], "RPBE": [0.56, 0.82, 3.8, 5.2, 6.2], "bonds_at_the_saddle": "Rh–C 2.18 Å", "log10_prefactor": 12.4}, {"step": "CH2CHCH2* → CH2CHCH* + H*", "times": "2", "rev-vdW-DF2": [0.06, 0.53, 8.2, 9.0, 9.5], "r²SCAN+rVV10": [0.0, 0.5, 8.6, 9.3, 9.8], "optB88-vdW": [0.17, 0.66, 6.9, 7.9, 8.6], "RPBE": [0.19, 0.68, 6.7, 7.7, 8.4], "bonds_at_the_saddle": "C–H 1.60 Å", "log10_prefactor": 13.7}, {"step": "CH2CHCH* → CH2CHC* + H*", "times": "3", "rev-vdW-DF2": [-0.22, 0.32, 10.7, 11.1, 11.4], "r²SCAN+rVV10": [-0.28, 0.3, 10.9, 11.3, 11.5], "optB88-vdW": [-0.15, 0.4, 9.9, 10.4, 10.8], "RPBE": [-0.17, 0.38, 10.1, 10.6, 11.0], "bonds_at_the_saddle": "C–H 1.57 Å", "log10_prefactor": 13.9}, {"step": "CH2CHC* → CHCHC* + H*", "times": "3", "rev-vdW-DF2": [0.02, 0.55, 8.4, 9.2, 9.8], "r²SCAN+rVV10": [-0.09, 0.49, 9.1, 9.8, 10.3], "optB88-vdW": [0.13, 0.66, 7.2, 8.2, 9.0], "RPBE": [0.15, 0.68, 7.0, 8.1, 8.9], "bonds_at_the_saddle": "C–H 1.58 Å", "log10_prefactor": 14.1}, {"step": "CHCHC* → CCHC* + H*", "times": "3", "rev-vdW-DF2": [0.23, 0.75, 6.4, 7.6, 8.4], "r²SCAN+rVV10": [0.19, 0.75, 6.4, 7.6, 8.4], "optB88-vdW": [0.32, 0.84, 5.5, 6.8, 7.8], "RPBE": [0.29, 0.81, 5.8, 7.1, 8.0], "bonds_at_the_saddle": "C–H 1.63 Å", "log10_prefactor": 14.2}, {"step": "2 H* → H2*, with no saddle by assumption", "times": "6", "note": "Many starts of H2* fell apart as they relaxed on the learned potential PET-MAD, so the simulation lets it split and rejoin with no saddle, beside any path that has one. DFT didn't test that.", "reaction_energy_eV": {"rev-vdW-DF2": 0.57, "r²SCAN+rVV10": 0.62, "optB88-vdW": 0.53, "RPBE": 0.53}}, {"step": "H2* → H2(g)", "times": "6", "rev-vdW-DF2": [0.47, 0.47, 9.4, 10.2, 10.7], "r²SCAN+rVV10": [0.65, 0.65, 7.4, 8.6, 9.3], "optB88-vdW": [0.39, 0.39, 10.3, 10.9, 11.3], "RPBE": [0.22, 0.22, 12.0, 12.3, 12.6], "log10_prefactor": 14.3}, {"step": "Rh* → Rh(s)", "reaction_energy_eV": {"rev-vdW-DF2": -1.55, "r²SCAN+rVV10": -1.62, "optB88-vdW": -1.47, "RPBE": -1.36}}]}, {"dose": "H2", "sum": "3 CCHC* + 33/2 H2(g) → 9 CH4(g)", "steps": [{"step": "H2(g) → H2*", "times": "33/2", "rev-vdW-DF2": [-0.47, 0.0, 5.8, 5.7, 5.7], "r²SCAN+rVV10": [-0.65, 0.0, 5.8, 5.7, 5.7], "optB88-vdW": [-0.39, 0.0, 5.8, 5.7, 5.7], "RPBE": [-0.22, 0.0, 5.8, 5.7, 5.7]}, {"step": "H2* → 2 H*", "times": "33/2", "rev-vdW-DF2": [-0.57, 0.02, 13.0, 13.1, 13.1], "r²SCAN+rVV10": [-0.62, 0.01, 13.0, 13.1, 13.1], "optB88-vdW": [-0.53, 0.04, 13.0, 13.1, 13.1], "RPBE": [-0.53, 0.03, 13.0, 13.1, 13.1], "bonds_at_the_saddle": "H–H 1.17 Å", "log10_prefactor": 13.3}, {"step": "CCHC* + H* → CHCHC*", "times": "3", "rev-vdW-DF2": [-0.23, 0.52, 7.6, 8.6, 9.3], "r²SCAN+rVV10": [-0.19, 0.57, 7.2, 8.2, 9.0], "optB88-vdW": [-0.32, 0.52, 7.6, 8.6, 9.3], "RPBE": [-0.29, 0.52, 7.6, 8.6, 9.3], "bonds_at_the_saddle": "C–H 1.63 Å", "log10_prefactor": 13.2}, {"step": "CHCHC* → CHC* + CH*", "times": "3", "rev-vdW-DF2": [-0.07, 1.14, 2.0, 4.1, 5.5], "r²SCAN+rVV10": [-0.16, 1.19, 1.5, 3.6, 5.1], "optB88-vdW": [0.0, 1.17, 1.7, 3.8, 5.2], "RPBE": [-0.01, 1.18, 1.6, 3.7, 5.2], "bonds_at_the_saddle": "C–C 2.00 Å", "log10_prefactor": 14.1}, {"step": "CHC* + H* → C2H2*", "times": "3", "rev-vdW-DF2": [-0.27, 0.7, 6.0, 7.3, 8.3], "r²SCAN+rVV10": [-0.17, 0.75, 5.4, 6.8, 7.8], "optB88-vdW": [-0.4, 0.7, 6.0, 7.3, 8.3], "RPBE": [-0.39, 0.7, 6.0, 7.3, 8.2], "bonds_at_the_saddle": "C–H 1.61 Å", "log10_prefactor": 13.5}, {"step": "C2H2* → 2 CH*", "times": "3", "rev-vdW-DF2": [-0.46, 0.68, 6.0, 7.1, 8.0], "r²SCAN+rVV10": [-0.57, 0.65, 6.3, 7.4, 8.2], "optB88-vdW": [-0.4, 0.73, 5.4, 6.7, 7.6], "RPBE": [-0.4, 0.72, 5.5, 6.8, 7.7], "bonds_at_the_saddle": "C–C 2.31 Å", "log10_prefactor": 13.1}, {"step": "CH* + H* → CH2*", "times": "9", "rev-vdW-DF2": [0.59, 0.64, 6.3, 7.5, 8.4], "r²SCAN+rVV10": [0.65, 0.69, 5.7, 7.1, 8.0], "optB88-vdW": [0.56, 0.64, 6.3, 7.6, 8.4], "RPBE": [0.55, 0.62, 6.6, 7.8, 8.6], "bonds_at_the_saddle": "C–H 1.44 Å", "log10_prefactor": 13.2}, {"step": "CH2* + H* → CH3*", "times": "9", "rev-vdW-DF2": [0.18, 0.59, 6.7, 7.9, 8.7], "r²SCAN+rVV10": [0.23, 0.64, 6.1, 7.4, 8.3], "optB88-vdW": [0.12, 0.58, 6.8, 7.9, 8.8], "RPBE": [0.14, 0.58, 6.8, 7.9, 8.8], "bonds_at_the_saddle": "C–H 1.58 Å", "log10_prefactor": 13.1}, {"step": "CH3* + H* → CH4*", "times": "9", "rev-vdW-DF2": [0.05, 0.67, 6.7, 8.0, 9.0], "r²SCAN+rVV10": [0.22, 0.79, 5.3, 6.9, 8.1], "optB88-vdW": [-0.15, 0.57, 7.7, 8.9, 9.8], "RPBE": [-0.47, 0.44, 9.0, 10.0, 10.7], "bonds_at_the_saddle": "C–H 1.55 Å", "log10_prefactor": 13.9}, {"step": "CH4* → CH4(g)", "times": "9", "rev-vdW-DF2": [0.14, 0.14, 11.2, 11.3, 11.3], "r²SCAN+rVV10": [0.21, 0.21, 10.6, 10.8, 10.9], "optB88-vdW": [0.19, 0.19, 10.8, 10.9, 11.0], "RPBE": [-0.11, 0.0, 13.0, 13.1, 13.1], "log10_prefactor": 12.6}]}]}, "competing_reactions": {"fastest_steps_of_each_reactant_and_ligand": {"Rh(CH2CHCH2)3*": [{"step": "Rh(CH2CHCH2)3* → Rh(CH2CHCH2)2* + CH2CHCH2*", "values": "as above"}, {"step": "Rh(CH2CHCH2)3* → Rh(CH2CHCH2)2(CH2CHCH)* + H*", "rev-vdW-DF2": [-0.78, 0.2, 11.9, 12.2, 12.3], "r²SCAN+rVV10": [-0.87, 0.2, 11.9, 12.1, 12.3], "optB88-vdW": [-0.7, 0.23, 11.5, 11.8, 12.0], "RPBE": [-0.73, 0.22, 11.7, 12.0, 12.2], "bonds_at_the_saddle": "C–H 1.56 Å", "log10_prefactor": 13.9}, {"step": "Rh(CH2CHCH2)3* + H* → Rh(CH2CHCH2)2* + CH3CHCH2*", "note": "Its top isn't a converged saddle, but is held where a learned potential's was.", "rev-vdW-DF2": [-0.54, 0.28, 11.2, 11.8, 12.2], "r²SCAN+rVV10": [-0.57, 0.31, 10.8, 11.5, 12.0], "optB88-vdW": [-0.65, 0.24, 11.6, 12.2, 12.6], "RPBE": [-1.05, 0.05, 13.0, 13.1, 13.1], "log10_prefactor": 14.3}, {"step": "Rh(CH2CHCH2)3* → Rh(CH2CHCH2)3(g)", "rev-vdW-DF2": [2.86, 2.86, -12.1, -6.6, -2.8], "r²SCAN+rVV10": [3.39, 3.39, -17.6, -11.2, -6.8], "optB88-vdW": [2.84, 2.84, -11.9, -6.5, -2.7], "RPBE": [0.22, 0.22, 13.0, 13.1, 13.1], "log10_prefactor": 18.5}], "H2*": [{"step": "H2* → 2 H*", "values": "as above"}, {"step": "H2* → H2(g)", "values": "as above"}], "CH2CHCH2*": [{"step": "CH2CHCH2* → CH2CHCH* + H*", "values": "as above"}]}, "the_precursor_alone": {"about": "One dose and purge of the precursor on the clean face at 400 °C, in rev-vdW-DF2's simulation.", "gases_given_off_less_taken_up_per_nm2": {"H2(g)": 9.4, "C2H2(g)": 1.9, "Rh(CH2CHCH2)3(g)": -1.7}, "left_on_each_nm2": {"CCHC*": 3.6, "C2*": 0.53, "C*": 0.11}, "one_of_its_routes": "Rh(CH2CHCH2)3(g) → Rh(s) + 3 CCHC* + 6 H2(g)", "steps": [{"step": "Rh(CH2CHCH2)3(g) → Rh(CH2CHCH2)3*", "values": "as above"}, {"step": "Rh(CH2CHCH2)3* → Rh(CH2CHCH2)2* + CH2CHCH2*", "values": "as above"}, {"step": "Rh(CH2CHCH2)2* → Rh(CH2CHCH2)(CH2CHCH)* + H*", "values": "as above"}, {"step": "Rh(CH2CHCH2)(CH2CHCH)* → Rh(CH2CHCH2)* + CH2CHCH*", "values": "as above"}, {"step": "Rh(CH2CHCH2)* → Rh* + CH2CHCH2*", "values": "as above"}, {"step": "CH2CHCH2* → CH2CHCH* + H*", "times": "2", "values": "as above"}, {"step": "CH2CHCH* → CH2CHC* + H*", "times": "3", "values": "as above"}, {"step": "CH2CHC* → CHCHC* + H*", "times": "3", "values": "as above"}, {"step": "CHCHC* → CCHC* + H*", "times": "3", "values": "as above"}, {"step": "2 H* → H2*, with no saddle by assumption", "times": "6", "values": "as above"}, {"step": "H2* → H2(g)", "times": "6", "values": "as above"}, {"step": "Rh* → Rh(s)", "values": "as above"}]}, "by_thermodynamics": {"about": "Each reactant's most favourable overall reaction by itself or with the film, whatever its rate, among the calculated solids and this network's gases, by rev-vdW-DF2's free energy at 300 °C.", "Rh(CH2CHCH2)3": {"reaction": "Rh(CH2CHCH2)3(g) → Rh(s) + 21/4 C(s) + 15/4 CH4(g)", "electronic energy, and free energy at 200, 300 and 400 °C with each gas at 1 bar, in eV": {"rev-vdW-DF2": [-5.27, -6.95, -7.27, -7.58], "r²SCAN+rVV10": [-5.4, -7.09, -7.41, -7.71], "optB88-vdW": [-5.31, -6.99, -7.31, -7.62], "RPBE": [-4.77, -6.46, -6.78, -7.08]}, "agreement": "The functionals agree on the sign at 300 °C, where they differ by up to 0.63 eV, or 9% of its mean size."}, "H2": "none"}, "decomposition_in_the_gas": {"method": "Single points in Gaussian bases in our DFT code, on PBE0-D3(BJ) structures, for the single steps that a search with the learned potential OrbMol-v2 found likeliest. Saddles have transition-state theory's rates, and bonds that break without one a ceiling, from rejoining at every collision. The rates are for 10 Pa of the vapour in 100 Pa of N2, and are forward ones alone, so less is lost where the products rejoin. Surfaces, chains and routes of several steps aren't counted, and can be far faster. Against 5 measured rates of silanes' and aluminium alkyls' eliminations at high pressure, the rates were off by a mean factor of 18.1 in ωB97M-V, 19.8 in PBE0-D3(BJ) and 86.0 in r²SCAN-D4. As free-energy barriers, in ωB97M-V, 8 differences between them of over 0.2 eV (0.68 on average) were 29% off, and 100% had the right sign. So ωB97M-V missed our pass mark (tenfold, with differences under 50% off and 85% right in sign). No transition metal's rate was checked, nor the slowing at low pressure. These rates aren't in the simulation.", "Rh(CH2CHCH2)3": {"fastest_at_400_°C": "Rh(CH2CHCH2)3 → Rh(CH2CHCH2)2 + CH2CHCH2", "doubts": ["Some of these results are doubtful; see the notes after them."], "log10 of a ceiling on the calculated channels' forward rate per second at 200, 300 and 400 °C": {"ωB97M-V": [-1.8, 1.6, 3.9], "PBE0-D3(BJ)": [-2.3, 1.6, 4.2], "r²SCAN-D4": [-3.0, 1.0, 3.7], "ωB97M(2)": [-7.4, -2.7, 0.6], "CCSD(T)": [-5.3, -1.0, 2.1]}, "notes_on_the_results": {"doubts": ["The total lacks Rh(CH2CHCH2)3 → RhH(CH2CHCH2)2 + CH2CCH2, which has no rate but may be faster.", "ωB97M-V's energy of Rh(CH2CHCH2)3 → Rh(CH2CHCH2)2 + CH2CHCH2 is 34 kJ/mol below CCSD(T)'s 261 (both electronic), so the main value is unsure.", "The energy of Rh(CH2CHCH2)3 → Rh(CH2CHCH2)2 + CH2CHCH2 by ωB97M(2) lies 51 kJ/mol outside the other functionals' 221 to 227 (all electronic). Either side may be wrong."]}}, "H2": {"fastest_at_400_°C": "H2 → 2 H", "log10 of a ceiling on the calculated channels' forward rate per second at 200, 300 and 400 °C": {"ωB97M-V": [-39.8, -31.6, -25.8], "PBE0-D3(BJ)": [-38.0, -30.1, -24.5], "r²SCAN-D4": [-39.4, -31.3, -25.6], "ωB97M(2)": [-39.8, -31.6, -25.8], "CCSD(T)": [-40.2, -31.9, -26.1]}}}}, "simulated_growth": {"about": "Simulated every 25 °C. Growth is the metal's atoms a nm² in the last cycle, and counts from 0.15. It's unlimited, as in chemical vapour deposition, if it's over 30 or if a dose of the precursor by itself still deposits over a quarter as much after 200 to 1,900 s of it, on the shared steps, which lack any traps or routes that this cycle's add. That deposit may then still be changing, by tenfold or more. What one reactant deposits otherwise is named at about that share, and etching is a net loss of the metal. Such rates assume an endless supply of gas. Self-limited growth needn't be saturated, since the cycle may clear the residues that stop a reactant by itself. A window is where growth is self-limited, the metal's share of the deposit is within 9 at.% of the film's, the precursor doesn't go on depositing with its residues, and no foreign solid is named. One is named only if it's favoured at the end of every dose (in unlimited growth, of the precursor's), among the elements and the incomplete set of compounds, nearly all binary, that were calculated. The face also has to hold over one atom a nm² of each of its foreign elements, even if only in whole ligands, so a solid may be favoured within a window too. Of several, the one that gains most for each of its atoms is named, though another may be more stable. Wherever growth passed those tests as self-limited, up to five cycles were also run with the precursor's dose 100 times as long, and likewise with that of any co-reactant with Al or Zn. The precursor's part of a deposit is its metal, and that co-reactant's is all the rest. Unless that part was then under 4.5 atoms a nm², or under 7.5 times the usual growth, whole runs followed with the dose 10 and 100 times as long, and one that swings gives its mean. A rise from one length to the next is steep if each usual dose's length adds over 0.15 atoms a nm², and over a quarter of the usual growth. Growth doesn't count as self-limited where that part passes 45 atoms a nm² (80 for the precursor on a metal, with a co-reactant of Si or B, or with one of Al or Zn where the precursor alone deposits under 0.15) with or after a steep rise, even if it then levels off. Where the hundredfold dose gave under 45, but over 13.5 and over 22.5 times the usual growth, a dose 1,000 times as long was run too, which counts only if its own rise is steep. All those runs start from the clean face, which a longer dose can poison sooner, so a rise can be missed. The amounts are given up to 400 °C, and not for the further runs. All four functionals put every checked deposition from a halide, a carbonyl or RuO4 too far uphill, by about half of its enthalpy's mean size, so a lack of growth, or etching, may be false even where they agree.", "doubt": "As the precursor lands, a ligand already lets go of much of its hold on the metal, so its binding includes that, and its first barriers aren't those of the whole molecule. Whether a search finds such a form is partly chance, and can make similar precursors' binding differ by over 2 eV. The precursor's carbon has no sink in the model's main runs, so any that stays shuts the face, and limits the growth by assumption. A lack of deposition by the precursor alone, or a window's upper end, is therefore no sign that it's stable. In the other limit, if its carbon can also become graphite with no barrier, which may be too easy, the precursor alone first goes on depositing at 175 °C in rev-vdW-DF2. Only bare C atoms and chains become graphite, so any other fragments can jam the face, and delay that by over 100 K.", "rev-vdW-DF2": {"outcomes": {"50 to 100 °C": "self-limited growth", "125 to 150 °C": "self-limited growth, with solid C favoured", "175 to 400 °C": "self-limited growth", "425 to 650 °C": "unlimited growth, with solid C favoured"}, "°C": [100, 150, 200, 250, 300, 350, 400], "Rh in a cycle": [0.58, 1.1, 1.2, 1.3, 1.3, 1.4, 1.7], "Rh from the precursor alone, with no sink for its carbon": [0, 0, 0, 0, 0.0053, 0.045, 0.34], "Rh from the precursor alone, if its residues can form solids, and its carbon graphite, with no barrier": [0, 0, 1.4, 2.3, 20, 260, 140000], "atoms a nm² in a cycle with longer doses of Rh(CH2CHCH2)3": {"375 °C": {"times as long": [1, 10, 100], "Rh": [1.5, 2.9, 17]}, "400 °C": {"times as long": [1, 10, 100, 1000], "Rh": [1.7, 5.2, 40, 390]}}, "C left in broken ligands by its first dose": [12, 12, 12, 12, 12, 12, 12]}, "r²SCAN+rVV10": {"outcomes": {"50 to 425 °C": "self-limited growth", "450 to 650 °C": "unlimited growth, with solid C favoured"}, "°C": [100, 150, 200, 250, 300, 350, 400], "Rh in a cycle": [0.53, 1.1, 1.3, 1.3, 1.4, 1.4, 1.5], "Rh from the precursor alone, with no sink for its carbon": [0, 0, 0, 0, 0, 0.01, 0.074], "Rh from the precursor alone, if its residues can form solids, and its carbon graphite, with no barrier": [0, 0, 1.4, 1.6, 7.0, 75, 140000], "C left in broken ligands by its first dose": [12, 12, 12, 12, 12, 12, 12]}, "optB88-vdW": {"outcomes": {"50 to 100 °C": "self-limited growth", "125 to 150 °C": "self-limited growth, with solid C favoured", "175 to 300 °C": "self-limited growth", "325 to 650 °C": "unlimited growth, with solid C favoured"}, "°C": [100, 150, 200, 250, 300, 350, 400], "Rh in a cycle": [0.62, 1.2, 1.3, 1.4, 1.8, 4.1, 7.0], "Rh from the precursor alone, with no sink for its carbon": [0, 0, 0, 0.029, 0.4, 2.7, 5.5], "Rh from the precursor alone, if its residues can form solids, and its carbon graphite, with no barrier": [0, 0.0058, 1.4, 3.6, 43, 470, 140000], "atoms a nm² in a cycle with longer doses of Rh(CH2CHCH2)3": {"275 °C": {"times as long": [1, 10, 100], "Rh": [1.5, 2.6, 14]}, "300 °C": {"times as long": [1, 10, 100, 1000], "Rh": [1.8, 5.4, 42, 410]}}, "C left in broken ligands by its first dose": [12, 12, 12, 12, 12, 12, 12]}, "RPBE": {"outcomes": {"50 to 75 °C": "self-limited growth", "100 to 425 °C": "self-limited growth, with solid C favoured", "450 to 650 °C": "self-limited growth"}, "°C": [100, 150, 200, 250, 300, 350, 400], "Rh in a cycle": [0.74, 0.38, 0.31, 0.28, 0.28, 0.29, 0.3], "Rh from the precursor alone, with no sink for its carbon": [0, 0, 0, 0, 0, 0.011, 0.046], "Rh from the precursor alone, if its residues can form solids, and its carbon graphite, with no barrier": [0, 1.1, 20, 34, 22, 16, 11], "atoms a nm² in a cycle with longer doses of Rh(CH2CHCH2)3": {"400 °C": {"times as long": [1, 10, 100], "Rh": [0.3, 0.97, 4.9]}}, "C left in broken ligands by its first dose": [9.2, 7.8, 5.4, 4.3, 4.0, 3.9, 3.8]}, "rev-vdW-DF2, if every adsorbate crowds every other": {"50 to 425 °C": "self-limited growth", "450 °C": "growth; the deposit rises steeply with a longer dose of Rh(CH2CHCH2)3, to several layers", "475 to 650 °C": "unlimited growth, with solid C favoured"}}, "one_simulated_cycle": {"about": "Cycle 3 of rev-vdW-DF2's simulation at 250 °C, on each nm². Only the largest amounts are given.", "doses": [{"dose": "Rh(CH2CHCH2)3", "gases_given_off_less_taken_up": {"H2(g)": 7.7, "Rh(CH2CHCH2)3(g)": -1.3, "C2H2(g)": 0.018}, "left_after_its_purge": {"CCHC*": 4.0}}, {"dose": "H2", "gases_given_off_less_taken_up": {"H2(g)": -17, "CH4(g)": 7.3, "CH3CHCH2(g)": 1.4, "C2H4(g)": 0.013}, "left_after_its_purge": {"C*": 0.35}}]}, "simulated_window_up_to_400_°C": {"rev-vdW-DF2": "50 to 100 and 175 to 400 °C", "r²SCAN+rVV10": "50 to 400 °C", "optB88-vdW": "50 to 100 and 175 to 300 °C", "RPBE": "50 to 75 °C", "agreement": "All have one, and share 50 to 75 °C.", "rev-vdW-DF2, if every adsorbate crowds every other": "50 to 400 °C", "what the precursor's own deposition leaves of each window if its carbon can also become graphite with no barrier": {"rev-vdW-DF2": "50 to 100 °C", "r²SCAN+rVV10": "50 to 175 °C", "optB88-vdW": "50 to 100 °C", "RPBE": "50 to 75 °C"}, "caveat": "Within rev-vdW-DF2's window, a long dose of the precursor by itself favours solid C. It might go on decomposing on that solid, which the model can't show, so a real window may end far lower.", "solids_within_a_cycle": "At 250 °C rev-vdW-DF2 favours solid C after Rh(CH2CHCH2)3, by 1.16 eV an atom. The model keeps such atoms on top, for another dose to remove, so a real film may be less pure, or that solid.", "self-limited growth, without the window's other conditions": {"rev-vdW-DF2": "50 to 400 °C", "r²SCAN+rVV10": "50 to 400 °C", "optB88-vdW": "50 to 300 °C", "RPBE": "50 to 400 °C"}}}